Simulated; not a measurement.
{"formula": "BeCdSn2As4", "space_group": "I-42m", "property": "Pockels effect", "method": {"name": "r²SCAN perturbation theory for χ⁽²⁾, the Raman tensors and the Born charges, and r²SCAN+rVV10 finite displacements for the vibrations at Γ, in a clamped cell at 0 K and at low optical frequency", "program": "The DFT code, with our own scripts for combining those by Veithen, Gonze and Ghosez's formula", "known_error": "The error of these figures isn't known, since our tests against measurement counted no such run."}, "notes": ["The values leave out spin–orbit coupling.", "The remaining notes are on the crystal's structure and ground state.", "With spin–orbit coupling a gap in r²SCAN+rVV10 is usually too narrow, so it needn't be nearer the real one than the gap without."], "caution": "Some of these results are doubtful; see the notes after them.", "values": {"largest_r_pm_per_V": null, "largest_n3r_pm_per_V": null, "largest_n3r_over_the_permittivity_along_the_field_pm_per_V": null}, "structure": {"cell": {"a": 5.879, "c": 11.437}, "sites": [["Be", "2a", 0, 0, 0], ["Cd", "2b", 0, 0, 0.5], ["Sn", "4d", 0, 0.5, 0.25], ["As", "8i", 0.2242, 0.2242, 0.1113]], "relaxed_in": "r²SCAN+rVV10", "starting_structure": "a calculated one from the Alexandria database"}, "ground_state": {"method": "r²SCAN+rVV10", "program": "dft", "energy_above_hull_meV_per_atom": 10, "magnetic_order": "none"}, "notes_on_the_results": {"notes": ["This run failed a check, so its figures are only in these notes, as calculated, and aren't given as values. In r²SCAN+rVV10 the least direct gap is only 0.33 eV, under our limit of 0.7 eV, below which a response of third order depends strongly on the gap, and may not be converged.", "The electrons' response keeps r²SCAN's own gap, which is about 0.3 eV on its k-mesh, though a mesh can miss the band edges. The cell is clamped, as above its acoustic resonances, so the part that a piezoelectric strain adds is left out.", "r in pm/V, with its electrons' and its ions' parts in brackets, and x, y and z along a, b and c: r₄₁ = −4.40 (−5.94, +1.55), r₆₃ = −4.01 (−5.85, +1.84), and symmetry gives the rest.", "The largest coefficient for any polarisation of the light and direction of the field is 4.94 pm/V, for light polarised at θ = 53° from z and φ = 45° from x, and a field at θ = 59° from z and φ = 45° from x. The clamped permittivity along that field is 15.9.", "Of that coefficient, taken as positive, the electrons give +6.82 pm/V and the ions −1.88. The ions' largest part comes from the vibration at 221 cm⁻¹ (−1.50 pm/V, with its kinetic energy 65% on As and 35% on Sn).", "The electrons' refractive index n at low frequency is 3.712 for light polarised across c and 3.684 along it. A field E changes the refractive index n by −n³rE/2.", "The product n³r reaches 251 pm/V, for about the same light and field as r.", "The ratio of n³r to the clamped permittivity along the field reaches 15.7 pm/V, for about the same light and field as r.", "The remaining notes are on the crystal's structure and ground state.", "In r²SCAN+rVV10, a gap as narrow as this crystal's is often half the real one, or less."]}, "run_times": {"this_property": ["r²SCAN DFPT Raman tensors and χ⁽²⁾ with their ground state (8 atoms, 4×4×4 k-mesh, 9×9×9 k-mesh for the density and further k-points of its own for the field's response): 12 min on 16 vCPUs (AMD EPYC).", "r²SCAN+rVV10 finite-difference Γ-point phonons with their ground state (8 atoms, 200 k-points): 65 s on 16 vCPUs (AMD EPYC).", "r²SCAN DFPT permittivity and Born charges with their ground state (8 atoms, 200 k-points, further k-points of its own for the field's response): 82 s on 16 vCPUs (AMD EPYC).", "Together these used 4.0 vCPU-hours."]}}